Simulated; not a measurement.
{"film": "amorphous SnO₂", "guest": "Ge", "method": "Plane-wave PAW DFT in our DFT code, at Γ, in fixed periodic cells with one added atom of the guest. Many starts were proposed by a learned potential, and r²SCAN found every structure here, with a cutoff of 330 eV, coarse grids and a held total spin. Energies are single points at those structures, with a free spin and the program's search for lower electronic states, in r²SCAN, r²SCAN+rVV10 and PBEsol at 570 eV, and in HSE06 and DD-PBE0 at 510 eV. (The cutoffs are smooth, and the program's warnings quote their upper ends, 10% higher.) Another method may prefer another site, spin or path than r²SCAN's. DD-PBE0 is PBE0 with 1/ε∞ of exact exchange, here 0.23. A full shell with a wide gap was tested for a magnetic state only in r²SCAN. There is no spin–orbit coupling, and no thermal or zero-point term. A cell's highest filled and lowest empty Kohn–Sham levels are given where they lie at the guest, shifted for its images, which can put them outside the gap.", "cells": "The film is modelled by 6 periodic cells, with no surface, which were chosen from 8 for a low energy and a wide gap. First the learned potential PET-MAD-S 1.6 quenched them from the melt at a median rate of about 60 K/ps, with springs to keep hot anions from pairing. r²SCAN, in an earlier build of our DFT code, then aged each by keeping whichever of over 100 local disturbances lowered it, and r²SCAN+rVV10 relaxed it to zero stress. This record uses 2 of them.", "check_against_measurements": "We found no measured energy of solution or charge level to check these against. Ten ions' bonds in silica, two silicate glasses and As₂Se₃ were a mean of 3.7% from those in X-ray absorption, and mostly too long, which missed our mark of 3%. The measured ions have compensating charges nearby, which these lack, and six are in a glass of another composition.", "known_errors": "Cells scatter by a median 0.14 eV, and in 10 trials another seed's first search moved the stablest energy by a mean of 0.15 eV (each about 6% of a typical one), and at worst by 0.65 eV. In cells four times as large, 9 energies at charge +1 moved by a mean of 0.02 eV (about 1%), 16 at +2 by 0.10 eV (2%), and 10 at higher charges by 0.25 eV (5%), and at worst by 0.53 eV. About a tenth of charged sites have a potential that is centred away from the guest, and can be further off. VASP's r²SCAN, at the same structures, differed from 21 energies of solution by a mean of 0.04 eV (1.5%). A search twice as hard found a site over 0.1 eV lower for 16 of 81 charges, and ended that much higher for 3. Real films have rarer and deeper sites, and other defects, than a few small cells do, and their density may differ.", "film_alone": {"atoms_in_a_cell": {"O": 70, "Sn": 35}, "density_g_per_cm3": 6.86, "r²SCAN_permittivity_at_Γ_as_a_median_of_three_cells": {"static": 14.66, "optical": 4.26}, "gap_at_Γ_eV": {"r²SCAN": 1.22, "r²SCAN+rVV10": 1.19, "PBEsol": 0.62, "HSE06": 2.26, "DD-PBE0": 2.8}}, "definitions": "An energy of solution is that of moving one atom from its own crystal (diamond-type Ge, relaxed in each semilocal method on a dense mesh), or from the vacuum, to the lowest site found in a cell. Any electrons go to or from the middle of that method's gap. A real contact sets another Fermi level, and each eV higher adds the charge × 1 eV, so a negative energy needn't mean that the metal dissolves. A charge is the whole cell's, and needn't be the guest's oxidation state. Its images are corrected by Kumagai and Oba's scheme. Charges from 0 to +4 were tried. A learned potential relaxed over 100 starts in a cell, in its voids and its bonds, and at each charge r²SCAN relaxed the lowest few and some others. In cell 1 r²SCAN also started from low sites found there for Pt, Zr and Sn. In cell 2 r²SCAN also started from low sites found there for Mn, Hf and Sn. The guest replaces no atom, so a slow reaction with the film could end lower. A charge has values only if r²SCAN leaves no loose electron, hole or spin in the film in at least half of the cells, though the film's own bonds may take up or give a pair of electrons. A level under 0 or over the gap lies in a band. Two of the film's atoms count as bonded up to 0.33 Å over their covalent radii's sum, unless both are Si, Ge, B or P and they share two or more N, O or C neighbours. A bond is listed as broken or made only if their distance also changes by over 0.5 Å, and a metal's contacts with metals, Si or Ge aren't listed.", "stablest_charge_at_mid-gap": {"r²SCAN": "+4", "r²SCAN+rVV10": "+4", "PBEsol": "+4", "HSE06": "+4", "DD-PBE0": "+4"}, "its_mean_energy_of_solution_eV": {"from_its_crystal": {"r²SCAN": -7.07, "r²SCAN+rVV10": -7.25, "PBEsol": -7.04}, "from_the_free_atom": {"r²SCAN": -10.95, "r²SCAN+rVV10": -11.31, "PBEsol": -11.19, "HSE06": -12.49, "DD-PBE0": -12.39}}, "references'_moments_μB": {"the_free_atom": 2.0}, "methods_agree_on": {"the_sign_from_its_crystal": true, "the_sign_from_the_free_atom": true}, "by_charge": {"+4": {"mean_from_its_crystal_eV": {"r²SCAN": -7.07, "r²SCAN+rVV10": -7.25, "PBEsol": -7.04}, "mean_from_the_free_atom_eV": {"r²SCAN": -10.95, "r²SCAN+rVV10": -11.31, "PBEsol": -11.19, "HSE06": -12.49, "DD-PBE0": -12.39}, "r²SCAN_lowest_sites": {"cell 1": {"from_its_crystal_eV": -6.66, "charge_correction_in_that_eV": 1.01, "film's_bonds_changed": {"broken": {"Sn–O": 33}, "made": {"Sn–O": 32}}, "neighbours_Å": "O 1.74, O 1.79, O 1.86, O 1.88, O 1.97", "guest's_Bader_charge_e": 2.52, "cell's_moment_μB": 0, "atoms_within_3.6_Å_of_the_guest_xyz": "O -1.00 1.05 0.96; O 0.98 -1.07 1.05; O -0.33 0.27 -1.81; O 1.51 1.04 -0.41; O -0.97 -1.70 -0.21; Sn 0.86 2.06 -2.02; Sn 0.73 -2.96 -0.15; O 1.65 1.91 1.98; Sn 0.01 -1.71 2.72; Sn -2.34 -0.08 -2.20; O -0.73 2.94 -1.08; O 1.49 -2.10 -1.93; Sn -0.33 2.13 2.48; O -3.15 0.81 -0.58; O -0.20 0.19 3.45; Sn 3.17 1.49 0.70"}, "cell 2": {"from_its_crystal_eV": -7.47, "charge_correction_in_that_eV": 0.58, "film's_bonds_changed": {"broken": {"Sn–O": 33}, "made": {"Sn–O": 26}}, "neighbours_Å": "O 1.85, O 1.85, O 1.86, O 1.91, O 1.92, O 1.96", "guest's_Bader_charge_e": 2.61, "cell's_moment_μB": 0, "atoms_within_3.6_Å_of_the_guest_xyz": "O -1.49 1.03 -0.36; O 1.19 -1.08 0.92; O 1.31 0.93 -0.95; O -0.06 -1.32 -1.37; O 0.46 1.22 1.41; O -1.33 -1.23 0.74; Sn 2.33 0.27 1.95; Sn -1.25 -2.79 -0.58; Sn 1.82 2.88 -0.38; Sn -1.81 -1.11 2.74; Sn -1.65 2.73 -1.44; O 3.45 -0.74 -0.06; Sn 0.88 -1.48 -3.12; O -1.80 0.84 2.96; Sn -3.52 0.59 0.00"}}}}, "charges_with_no_value": {"0": "In r²SCAN an electron lies in the film, away from the guest, in most or all of the cells.", "+1": "In r²SCAN an electron lies in the film, away from the guest, in most or all of the cells.", "+2": "In r²SCAN an electron lies in the film, away from the guest, in most or all of the cells.", "+3": "In r²SCAN an electron lies in the film, away from the guest, in most or all of the cells."}, "notes_on_the_results": {"doubts": ["The search found the cell lower at mid-gap at charge +3, which has no value."]}, "run_times": ["the guest's starting places, by geometry alone, 2 runs: 7 to 11 s each on 4 vCPUs (AMD EPYC 9755).", "relaxations with a learned potential, and not DFT, 20 runs (106 atoms): 4 to 18 s each on one shared H100.", "relaxations at each charge, in r²SCAN at the searches' cutoff, in our DFT code, 2 runs (106 atoms): 44 to 45 s each on one H100.", "relaxations at each charge, in r²SCAN at the searches' cutoff, in our DFT code, 5 runs (106 atoms): 2 to 241 s each on 4 vCPUs (AMD EPYC 9755).", "relaxations of the film with the guest taken out, in r²SCAN at the searches' cutoff, in our DFT code, 4 runs (105 atoms): 139 to 364 s each on 4 vCPUs (AMD EPYC 9755).", "single points in r²SCAN, with the search for lower states, in our DFT code, 4 runs (105 atoms): 58 to 125 s each on 8 vCPUs (AMD EPYC 9755).", "single points in r²SCAN, then r²SCAN+rVV10, then PBEsol, with the search for lower states, in our DFT code, 4 runs (105 to 106 atoms): 126 to 173 s each on 8 vCPUs (AMD EPYC, AMD EPYC 9755).", "single points in HSE06, then DD-PBE0, with the search for lower states, in our DFT code, 2 runs (105 atoms): 25 to 34 s each on one H200.", "single points in HSE06, then DD-PBE0, with the search for lower states, in our DFT code, 2 runs (106 atoms): 27 to 33 s each on one H100.", "the free atom in r²SCAN, in our DFT code (1 atoms): 193 s on 8 vCPUs (AMD EPYC).", "the free atom in r²SCAN+rVV10, in our DFT code (1 atoms): 156 s on 8 vCPUs (AMD EPYC).", "the free atom in PBEsol, in our DFT code (1 atoms): 48 s on 8 vCPUs (AMD EPYC).", "the free atom in HSE06, in our DFT code (1 atoms): 116 s on 8 vCPUs (AMD EPYC).", "the free atom in DD-PBE0, in our DFT code (1 atoms): 99 s on 8 vCPUs (Intel Xeon).", "the guest's own crystal, relaxed in r²SCAN, in our DFT code (2 atoms): 9 s on 8 vCPUs (AMD EPYC).", "the guest's own crystal, relaxed in r²SCAN+rVV10, in our DFT code (2 atoms): 16 s on 8 vCPUs (AMD EPYC).", "the guest's own crystal, relaxed in PBEsol, in our DFT code (2 atoms): 8 s on 8 vCPUs (AMD EPYC)."]}